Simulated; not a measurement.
{"conductor": "Al3Sc (L12)", "boundary": "Σ5 (210)[001] symmetric tilt boundary", "disorientation_deg": 36.9, "guest": "Mg in place of Sc", "series": ["The resistance that guests add to the Σ5 (210)[001] symmetric tilt boundary of Al3Sc (L12)", "The resistance that Mg adds to conductors' grain boundaries"], "method": "Landauer transmission at zero bias between two semi-infinite perfect crystals, from plane-wave PAW DFT in our DFT code, in r²SCAN, PBEsol and LAK (the meta-GGA of Lebeda, Aschebrock and Kümmel), all on one structure. The junction's potential comes from a slab of 106 atoms, with about 15 Å or more of each crystal, k-points that span 38 Å or more, a Gaussian smearing of 0.1 eV and no search for lower electronic states. Each crystal's potential comes from a bulk run of its own. The plane waves fade out smoothly around 330 eV in r²SCAN, 300 eV in PBEsol and 570 eV in LAK. The conductance per area, G, is averaged over the electrons' energies at 300 K, with the atoms at rest, and is summed over 930 inequivalent k-points in r²SCAN, which the program refined. With G₁ and G₂ the perfect crystals' ballistic conductances, the specific resistance is 1/G − (1/G₁ + 1/G₂)/2, a formula that takes the arriving electrons' directions to be randomised. 1 fΩ m² is 10⁻¹⁵ Ω m². Those sizes and methods are of the cell with 2.68 guests per nm². The clean boundary has the same cutoffs, in its own repeat.", "structure_found_by": "The clean boundary is flat, ordered and at 0 K. 1,721 trials on interatomic potentials, ranked by the learned potential PET-MAD, proposed its forms, at the crystal's own composition. r²SCAN relaxed the best in a periodic bicrystal, whose boundaries are about 13 Å apart, and this is the lowest that ended soundly, or the simplest that ties with it. It was then set between two perfect crystals at r²SCAN's lattice, which were held at the offset of that bicrystal's grains, and r²SCAN relaxed the 20 Å between them again, in a slab with about 7 Å or more of each. At 0.89 guests per nm², a learned potential proposed the guest's sites, r²SCAN relaxed 2 of them, and the lowest sound one was taken. Each denser cell starts from that site in a smaller repeat, with no new search, so it needn't be the lowest form at its coverage, and whether it would form wasn't calculated. Every cell was relaxed as a bicrystal with guests at one of its two boundaries, whose grains could part and slide, and then between perfect crystals as the clean one was. The guests are an ordered array, and not a random one. The dilute guest had no moment over 0.1 μB, so no cell has spin.", "tests": "On 15 ordered grain boundaries in 11 conductors, 25 Å of each crystal in the slab changed the resistance by at most 0.5%. Relaxing a region about 10 Å thicker around each of those boundaries changed its resistance by at most 2%. As a second code, SIESTA with TBtrans repeated 200 of our smaller ordered boundaries in PBEsol, on the same structures and by the same formula. Of those, 95 had a guest, and 183 were drawn at random. It gave no result on 2 more. Our DFT code's whole resistance differed from SIESTA's by a median 1.3%, and by at most 20%. In seven null tests, in which the guest was the host's own atom in a shaken supercell, the resistance came within 1.5% of the clean boundary's, and our margin for a real change is twice that. Without the refined run, what the guests add in the main method moved by a median 0.2% of the clean boundary's resistance, and by at most 3%, in 51 cells of 19 cases. A null test at copper's coherent twin was then 3.6% off, so without that run the margin is 7% at a boundary that reflects under a tenth.", "lab_check": "We found no usable measurement of what a known amount of an impurity adds to a boundary's resistance. On elemental metals' clean boundaries this method missed its lab check, as in earlier studies, since real polycrystals resisted up to several times as much.", "the_dilute_site": {"about": "In r²SCAN, PBEsol and RPBE, on r²SCAN's structures, scaled to each method's lattice, at a fixed length and at 0 K. A negative energy favours the boundary over the guest's lowest such site in the bulk. In 20 tests, twice the area moved such an energy by about 0.04 eV on average (3 to 6% of the mean size), and by 0.2 eV at most. The lab check above isn't of these energies.", "sort": "in place of Sc", "distance_from_the_boundary's_plane_A": 0.79, "segregation_energy_eV": {"r²SCAN": -0.45, "PBEsol": -0.52, "RPBE": -0.46}}, "by_coverage": [{"guests_per_nm2": 0.89, "guests'_spacing_along_their_rows_and_between_those_A": [9.1, 12.3], "doubts": ["Some of these results are doubtful; see the notes after them."], "results": {"r²SCAN": {"specific_resistance_fOhm_m2": 1.78, "conductance_per_fOhm_m2": 0.2846, "perfect_crystal's_ballistic_conductance_per_fOhm_m2": 0.576, "percent_of_channels_reflected": 50.6, "program's_estimate_of_the_k_sum's_error_in_the_conductance_percent": 0.8}, "PBEsol": {"specific_resistance_fOhm_m2": 1.7, "conductance_per_fOhm_m2": 0.2914, "perfect_crystal's_ballistic_conductance_per_fOhm_m2": 0.579, "percent_of_channels_reflected": 49.7, "program's_estimate_of_the_k_sum's_error_in_the_conductance_percent": 0.8}, "LAK": {"specific_resistance_fOhm_m2": 1.81, "conductance_per_fOhm_m2": 0.2814, "perfect_crystal's_ballistic_conductance_per_fOhm_m2": 0.574, "percent_of_channels_reflected": 51.0, "program's_estimate_of_the_k_sum's_error_in_the_conductance_percent": 0.9}}, "clean_boundary's_specific_resistance_fOhm_m2": {"r²SCAN": 1.54, "PBEsol": 1.48, "LAK": 1.56}, "added_resistance_fOhm_m2": {"r²SCAN": 0.24, "PBEsol": 0.22, "LAK": 0.25}, "added_as_percent_of_the_clean": {"r²SCAN": 16, "PBEsol": 15, "LAK": 16}, "agreement": "All 3 methods with a value have it raise the resistance, by 15% to 16%.", "in_r²SCAN": {"guest's_neighbours_within_1.25_times_its_shortest_bonds_A": {"Al": [2.89, 2.89, 2.92, 2.92, 3.05, 3.05, 3.07, 3.13, 3.13, 3.14, 3.19, 3.35, 3.35]}, "widening_over_the_clean_boundary_A": 0.0, "grains'_slide_from_the_start_A": 0.04, "largest_change_in_a_distance_under_3.5_A_from_the_start_A": 0.02, "guest's_Bader_charge_e": "left out, as the program doubted its basins"}, "notes_on_the_results": {"doubts": ["In r²SCAN and PBEsol and LAK this cell or the clean one lacks the second, refined self-consistent run, so their difference is less sure."]}}, {"guests_per_nm2": 2.68, "guests'_spacing_along_their_rows_and_between_those_A": [4.1, 9.1], "doubts": ["Some of these results are doubtful; see the notes after them."], "results": {"r²SCAN": {"specific_resistance_fOhm_m2": 2.21, "conductance_per_fOhm_m2": 0.2536, "perfect_crystal's_ballistic_conductance_per_fOhm_m2": 0.576, "percent_of_channels_reflected": 56.0, "program's_estimate_of_the_k_sum's_error_in_the_conductance_percent": 0.7}, "PBEsol": {"specific_resistance_fOhm_m2": 2.12, "conductance_per_fOhm_m2": 0.2597, "perfect_crystal's_ballistic_conductance_per_fOhm_m2": 0.579, "percent_of_channels_reflected": 55.1, "program's_estimate_of_the_k_sum's_error_in_the_conductance_percent": 0.7}, "LAK": {"specific_resistance_fOhm_m2": 2.25, "conductance_per_fOhm_m2": 0.2503, "perfect_crystal's_ballistic_conductance_per_fOhm_m2": 0.575, "percent_of_channels_reflected": 56.4, "program's_estimate_of_the_k_sum's_error_in_the_conductance_percent": 0.7}}, "clean_boundary's_specific_resistance_fOhm_m2": {"r²SCAN": 1.54, "PBEsol": 1.48, "LAK": 1.56}, "added_resistance_fOhm_m2": {"r²SCAN": 0.67, "PBEsol": 0.64, "LAK": 0.69}, "added_as_percent_of_the_clean": {"r²SCAN": 44, "PBEsol": 43, "LAK": 44}, "agreement": "All 3 methods with a value have it raise the resistance, by 43% to 44%.", "in_r²SCAN": {"guest's_neighbours_within_1.25_times_its_shortest_bonds_A": {"Al": [2.87, 2.87, 2.89, 2.89, 3.01, 3.01, 3.05, 3.13, 3.15, 3.15, 3.26, 3.4, 3.4]}, "widening_over_the_clean_boundary_A": -0.01, "grains'_slide_from_the_start_A": 0.2, "largest_change_in_a_distance_under_3.5_A_from_the_start_A": 0.08, "guest's_Bader_charge_e": "left out, as the program doubted its basins"}, "notes_on_the_results": {"doubts": ["In r²SCAN and PBEsol and LAK this cell or the clean one lacks the second, refined self-consistent run, so their difference is less sure."]}}], "the_boundary": {"about": "In r²SCAN, for the clean boundary in the periodic bicrystal. A bond joins unlike atoms within 3.61 Å. An atom is disturbed if its neighbours lie, as a root mean square, over a tenth of the shortest bond from their places in either grain.", "lattice_constants_A": [4.087, 4.087, 4.087], "energy_J_m2": 0.9, "excess_volume_A3_per_A2": 0.41, "repeat's_area_A2": 37.3, "the_boundary's_plane_is": "a glide plane", "disturbed_atoms_per_nm2": 26.8, "net_bonds_missing_per_nm2": 0.0, "shortest_distances_A": {"bicrystal": {"Al–Al": 2.56, "Al–Sc": 2.85, "Sc–Sc": 4.0}, "bulk": {"Al–Al": 2.89, "Al–Sc": 2.89, "Sc–Sc": 4.09}}}, "structure_at_2.68_guests_per_nm2": {"guest's_place_among_the_atoms_between_counted_from_0": 19, "repeat_in_the_plane_A": [[4.0866, 0.0, 0.0], [0.0, 9.1379, 0.0]], "lower_crystal": {"fills_the_heights_below_A": 3.399, "vectors_A": [[4.0866, 0.0, 0.0], [0.0, 9.1379, 0.0], [0.0, -3.6552, 1.8276]], "atoms_A": [["Sc", 0.0, 1.36, 4.769], ["Al", 2.043, -0.468, 5.683], ["Al", 2.043, 2.273, 6.597], ["Al", 0.0, 0.446, 7.511]]}, "atoms_between_A": [["Al", 0.0, 7.755, 3.858], ["Al", 2.043, 3.188, 3.866], ["Al", 2.043, 5.926, 4.777], ["Sc", 0.0, 1.362, 4.779], ["Al", 0.0, 4.108, 5.695], ["Al", 2.043, 8.664, 5.682], ["Al", 2.043, 2.284, 6.592], ["Sc", 0.0, 6.835, 6.608], ["Al", 0.0, 0.439, 7.527], ["Al", 2.043, 5.012, 7.525], ["Sc", 0.0, 3.178, 8.422], ["Al", 2.043, 7.775, 8.425], ["Al", 2.043, 1.37, 9.308], ["Al", 0.0, 5.9, 9.408], ["Sc", 0.0, 8.705, 10.282], ["Al", 2.043, 4.13, 10.304], ["Al", 2.043, 6.771, 10.985], ["Al", 0.0, 2.385, 11.249], ["Al", 2.043, 0.705, 11.934], ["Mg", 0.0, 5.296, 12.397], ["Al", 2.044, 3.168, 12.987], ["Al", 2.043, 7.812, 13.415], ["Sc", 0.0, 0.844, 14.06], ["Al", 2.043, 5.35, 14.412], ["Al", 0.0, 7.091, 15.114], ["Al", 2.043, 2.389, 15.449], ["Al", 2.043, 8.884, 16.068], ["Sc", 0.0, 4.307, 16.126], ["Al", 0.0, 1.535, 17.015], ["Al", 2.043, 6.132, 17.055], ["Sc", 0.0, 7.951, 17.937], ["Al", 2.043, 3.408, 17.98], ["Al", 2.043, 0.65, 18.839], ["Al", 0.0, 5.22, 18.865], ["Sc", 0.0, 2.473, 19.775], ["Al", 2.043, 7.055, 19.779], ["Al", 0.0, 8.876, 20.68], ["Al", 2.043, 4.303, 20.707], ["Al", 2.043, 1.562, 21.606], ["Sc", 0.0, 6.136, 21.607], ["Al", 0.0, 3.388, 22.523], ["Al", 2.043, 7.961, 22.511]], "upper_crystal": {"fills_the_heights_above_A": 22.981, "vectors_A": [[-4.0866, 0.0, 0.0], [0.0, -9.1379, 0.0], [0.0, 3.6552, 1.8276]], "atoms_A": [["Sc", 4.086, 7.959, 17.955], ["Al", 2.043, 9.787, 18.869], ["Al", 2.043, 7.045, 19.782], ["Al", 4.086, 8.873, 20.696]]}}, "run_times": ["r²SCAN relaxation between two leads, in our DFT code (74 atoms): 8 s on one H200.", "r²SCAN relaxation of a bicrystal and its third vector, in our DFT code (168 atoms): 71 s on 32 vCPUs (AMD EPYC).", "r²SCAN relaxation of a bicrystal and its third vector, in our DFT code (168 atoms): 9 s on one H200.", "r²SCAN relaxation between two leads, in our DFT code, 2 runs (74 to 222 atoms): 137 to 382 s each on 32 vCPUs (AMD EPYC 9755, Intel Xeon).", "r²SCAN transmission in our DFT code, 2 runs (106 to 318 atoms): 74 to 338 s each on one H100.", "PBEsol transmission in our DFT code, 2 runs (106 to 318 atoms): 83 to 309 s each on one H100.", "LAK transmission in our DFT code, 2 runs (106 to 318 atoms): 115 to 534 s each on one H100.", "r²SCAN transmission in our DFT code (106 atoms): 943 s on 32 vCPUs (Intel Xeon).", "PBEsol transmission in our DFT code (106 atoms): 257 s on 32 vCPUs (AMD EPYC).", "LAK transmission in our DFT code (106 atoms): 768 s on 32 vCPUs (AMD EPYC).", "r²SCAN relaxation of a bicrystal and its third vector, in our DFT code, 2 runs (56 atoms): 24 to 63 s each on 16 vCPUs (AMD EPYC, Intel Xeon)."]}